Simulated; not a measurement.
{"formula": "NdPm2SmN4", "space_group": "P2/m", "property": "effective masses", "method": {"name": "r²SCAN without spin–orbit coupling or phonons, as the bare bands' conductivity masses, averaged over each edge's carriers at 300 K", "program": "Our DFT code and BoltzTraP2 26.3.1"}, "notes": ["A carrier's mass is the harmonic mean over directions.", "The distance to the next band is the least at one k-point, among the states within 0.1 eV of the edge.", "Real 4f levels, which are left out, can lie within the gap, and then take the place of a band edge.", "Coordinates of k are in the reciprocal axes of the conventional cell.", "The remaining notes are on the crystal's structure and ground state.", "Nd, Pm and Sm are calculated as trivalent, with their 4f electrons held in the core, so those moments and levels are left out. Their PAW files are pslibrary's, regenerated with an added f projector that was set by agreement with VASP.", "Sm's empty 4f level may really lie below the conduction band, and narrow the gap."], "caution": "Some of these results are doubtful; see the notes after them.", "structure": {"cell": {"a": 6.251, "b": 3.609, "c": 6.251, "beta": 109.47}, "sites": [["Nd", "1a", 0, 0, 0], ["Pm", "1e", 0.5, 0.5, 0], ["Pm", "1g", 0.5, 0, 0.5], ["Sm", "1f", 0, 0.5, 0.5], ["N", "2m", 0.2494, 0, 0.7478], ["N", "2n", 0.2508, 0.5, 0.2523]], "relaxed_in": "r²SCAN", "starting_structure": "a calculated one from the Alexandria database"}, "values": {"electron_mass_mₑ": 0.13, "electron_density_of_states_mass_mₑ": 0.4, "effective_density_of_conduction_states_at_300_K_per_cm3": 6.3e+18, "conduction_bottom_at": "zone-boundary point k = (0.5, 0.5, −0.5)", "distance_to_the_next_conduction_band_eV": 0.0, "hole_mass_mₑ": 0.48, "hole_masses_by_direction_mₑ": {"along b": 0.47, "along [101]": 0.47, "along [10−1]": 0.5}, "hole_density_of_states_mass_mₑ": 1.1, "effective_density_of_valence_states_at_300_K_per_cm3": 3.1e+19, "valence_top_at": "Γ", "distance_to_the_next_valence_band_eV": 0.0}, "ground_state": {"method": "r²SCAN", "program": "our DFT code", "energy_above_hull_meV_per_atom": 2, "magnetic_order_without_4f_moments": "none"}, "notes_on_the_results": {"notes": ["The conduction band comes within 0.02 eV of its bottom at Γ too.", "Two bands meet at the conduction bottom, to within 5 meV.", "Three bands meet at the valence top, to within 5 meV.", "The gap of these bands, 0.15 eV, is well under HSE06's, 0.61, so a light band's mass is probably too light.", "A check of the slopes at some points suggests that the interpolation makes the holes about 10% too heavy.", "The remaining notes are on the crystal's structure and ground state.", "In r²SCAN, a gap as narrow as this crystal's is often half the real one, or less."], "on_the_method": {"known_error": "These bands' gap is far from HSE06's, which our tests don't cover, and a light band's mass can then be off by a factor of two or more."}}, "run_times": {"this_property": ["Our DFT code, r²SCAN single point with band energies (8 atoms, 168 k-points, bands at 113 k-points): 24 s on 4 vCPUs (Intel Xeon).", "Our DFT code, r²SCAN single point with band energies, 4 runs (8 atoms, 168 k-points): from 6 s (bands at 267 k-points) to 12 s (bands at 291 k-points) on 16 vCPUs (Intel Xeon), summing to 38 s.", "BoltzTraP2, band interpolation and Boltzmann transport (8 atoms, 7 bands, 643 irreducible k-points): 11 s on 4 vCPUs (AMD EPYC).", "Together these used 12 vCPU-minutes."]}}